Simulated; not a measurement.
{"formula": "TiAs2O7", "space_group": "C2/c", "property": "electronic permittivity and Born charges", "method": {"name": "HSE06 perturbation theory, with the ions held, on the structure from r²SCAN", "program": "dft", "known_error": "In our tests of HSE06 on 19 crystals without moments, the electronic permittivity was typically 2% from the measured one, and at worst 35% too low."}, "notes": ["Those differ slightly, which adds to the error of any difference between the runs, and can by itself fail a check.", "The indices and the reflectance, at normal incidence, hold well below the gap and above the vibrations, and the polarisability is by Clausius and Mossotti's relation. A single permittivity is a mean over directions, and the single index and the reflectance follow from the mean electronic permittivity. The principal indices are listed lowest first, and the birefringence is their spread.", "Tensors have x along a and y in the plane of a and b, and a Born tensor is that of the atom at its site's listed position, with a row for each direction of the field. An element's sites are numbered in the structure's order.", "The structure's stability wasn't tested in HSE06.", "The remaining notes are on the crystal's structure and ground state.", "In a wide-gap oxide of Ti, V, Nb, Ta, Mo or W, the gap in r²SCAN is typically 0 to 15% below the measured edge of absorption, by our tests."], "caution": "Some of these results are doubtful; see the notes after them.", "values": {"electronic_permittivity": 3.69, "refractive_index": 1.92, "principal_refractive_indices": [1.884, 1.9, 1.98], "birefringence": 0.097, "reflectance_below_the_gap": 0.1, "electronic_polarisability_Å3_per_formula_unit": 14.3, "electronic_permittivity_tensor": [[3.61, 0, 0], [0, 3.55, 0], [0, 0, 3.92]], "born_charges_e": [{"site": "Ti", "mean": 6.16, "tensor": [[5.66, -0.06, 0.74], [1.45, 5.87, 0.68], [-0.49, -0.54, 6.94]]}, {"site": "As", "mean": 4.43, "tensor": [[4.67, 0.51, -0.4], [1.1, 4.06, 0.79], [0.26, 0.44, 4.56]]}, {"site": "O1", "mean": -1.88, "tensor": [[-3.2, 0, 0.65], [0, -1.16, 0], [0.44, 0, -1.27]]}, {"site": "O2", "mean": -2.34, "tensor": [[-1.36, -0.78, -0.43], [-0.86, -3.4, -1.56], [-0.44, -1.57, -2.25]]}, {"site": "O3", "mean": -2.16, "tensor": [[-1.65, -0.48, -0.93], [-0.52, -1.64, -0.97], [-0.95, -1.04, -3.18]]}, {"site": "O4", "mean": -2.08, "tensor": [[-2.9, -0.59, 1.07], [-0.81, -1.37, 0.4], [1.16, 0.4, -1.96]]}]}, "structure": {"cell": {"a": 6.903, "b": 7.973, "c": 9.459, "beta": 103.96}, "sites": [["Ti", "4a", 0, 0, 0], ["As", "8f", 0.1945, 0.3664, 0.1988], ["O", "4e", 0, 0.4716, 0.25], ["O", "8f", 0.1059, 0.1817, 0.13], ["O", "8f", 0.1296, 0.1607, 0.6466], ["O", "8f", 0.2408, 0.0086, 0.9228]], "relaxed_in": "r²SCAN", "starting_structure": "a measured one from the Crystallography Open Database"}, "ground_state": {"method": "r²SCAN", "program": "dft", "energy_above_hull_meV_per_atom": 0, "magnetic_order": "none"}, "notes_on_the_results": {"notes": ["The field's k-mesh was a little too coarse. So HSE06's response is corrected by two thirds of the change that r²SCAN shows from that mesh to a converged one, since HSE06's electronic permittivity changed by about that share in our tests. Uncorrected, the mean electronic permittivity is 3.66."]}, "run_times": {"this_property": ["HSE06 single point (20 atoms, 12 k-points): 11 s on 16 vCPUs (AMD EPYC).", "HSE06 DFPT permittivity and Born charges with their ground state (20 atoms, 12 k-points): 7.1 min on 16 vCPUs (AMD EPYC).", "r²SCAN DFPT permittivity and Born charges with their ground state (20 atoms, 12 k-points): 40 s on 16 vCPUs (AMD EPYC).", "r²SCAN DFPT permittivity and Born charges with their ground state (20 atoms, 45 k-points, 45-point k-mesh for the density and further k-points of its own for the field's response): 29 s on 16 vCPUs (AMD EPYC).", "Together these used 2.2 vCPU-hours."]}}